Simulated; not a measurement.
{"formula": "MoN", "space_group": "P6_3/mmc", "property": "dilute substitutional solute", "of": {"solute": "S"}, "method": {"name": "r²SCAN supercell, relaxed in a fixed cell and corrected for its strain", "program": "dft", "known_error": "In pure non-magnetic metals, plain r²SCAN missed 22 measured heats of solution by 0.13 eV on average and up to 0.5, 32 changes of volume by 0.6 Å³ and up to 3.8, with transition metals' the worst, and 18 bindings with a vacancy by 0.07 eV and up to 0.2, and all three heats at saturation were 0.3 to 0.7 eV too high; no compound was checked."}, "notes": ["One atom of S took the place of one of N or Mo in a supercell of 96 atoms that repeats every 9.9 Å, and the atoms were relaxed in the fixed cell. Each of three unlike sites was calculated.", "No site between the atoms was calculated. Each relaxation kept its starting symmetry, so a lower form with less would have been missed. Zero-point motion and the entropy of vibrations are left out.", "An element's sites are numbered in the order in which the structure lists them."], "caution": "Some of these results are doubtful; see the notes after them.", "structure": {"cell": {"a": 2.846, "c": 11.392}, "sites": [["Mo", "2a", 0, 0, 0], ["Mo", "2b", 0, 0, 0.25], ["N", "4f", "1/3", "2/3", 0.1302]], "relaxed_in": "r²SCAN", "starting_structure": "a calculated one from the Materials Project"}, "values": {"replaces": "N", "heat_of_solution_from_its_element_eV": 1.03, "chemical_potential_of_the_replaced_atom_for_that_heat_from_its_element_eV": -1.09, "heat_of_solution_at_saturation_eV": 2.49, "change_of_volume_Å3_per_solute_atom": 8.9}, "ground_state": {"method": "r²SCAN", "program": "dft", "energy_above_hull_meV_per_atom": 47, "magnetic_order": "none"}, "notes_on_the_results": {"notes": ["Its heat of solution on N is 1.03 eV, counted from orthorhombic S₈ (space group Fddd). That is for the growth of the host that favours the solute most, with a chemical potential, counted from the element at 0 K, of −1.09 eV for N, in equilibrium with elemental Mo. It would be 5.05 eV on Mo1 and 5.98 eV on Mo2, in the growth that favours each. At saturation the heat on N is 2.49 eV, with chemical potentials, counted from the elements at 0 K, of −1.47 eV for S and −1.09 eV for N, in equilibrium with elemental Mo and solid MoS₂ from the Materials Project. The higher that is, the less dissolves. The host lies 47 meV per atom above its competing phases, which set the chemical potentials. Its own atoms' are on average that much higher, and one element's may be several times that, which would shift the heats.", "Relaxing moves the nearest atoms: 6 Mo by 0.12 Å outwards on average. By the cell's stress and the host's bulk modulus, each atom of S would swell the crystal by 8.9 Å³, or 89% of a mean atom's volume. For the fixed cell's strain, 0.06 eV has been taken off its energy there. For so large a misfit, larger cells changed the heats by up to 0.2 eV in our tests. No moment was put on the solute.", "The remaining notes are on the crystal's structure and ground state.", "Another structure of this formula, a measured one (COD 1532798) in space group P6_3mc, lies 14 meV per atom below the crystal."]}, "run_times": {"this_property": ["Choice of a supercell: 2 s on 16 vCPUs (Intel Xeon).", "r²SCAN single point, 3 runs (8 atoms, 2,160 k-points): 9 to 11 s each on 4 vCPUs (AMD EPYC), summing to 30 s.", "r²SCAN single point, 6 runs (96 atoms): from 78 s (3×3×3 k-mesh, spin-polarised) to 2.6 min (180 k-points) on 16 vCPUs (AMD EPYC), summing to 11 min.", "r²SCAN relaxation in a fixed cell, 6 runs (96 atoms, 3×3×3 k-mesh): from 38 s (4 steps) to 2.2 min (6 steps) on 16 vCPUs, summing to 7.6 min.", "Together these used 4.9 vCPU-hours.", "Its runs, timed or not, include those on the perfect crystal, but not any shared ones behind its elements' energies and its competing phases."]}}